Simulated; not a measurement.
{"material": "amorphous B₁O₀.₆N₀.₆ on GaN", "family": "amorphous insulators on GaN and silicon carbide", "design": {"channel": "GaN", "host": "B", "guest": null, "share": 0.2, "nitrogen": 0.5}, "what": "one periodic stack of amorphous B₁O₀.₆N₀.₆ and GaN(0001), with two interfaces", "formula": "Ga120B69H18N165O45", "method": "Quenched from the melt with the learned potential PET-MAD, and partly relaxed in r²SCAN with the channel's inner planes held. The barriers use this stack's line-up, HSE06 edges for the channel, and dielectric-dependent PBE0 edges for the vibrating glass. The channel is two mirrored halves, whose backs are capped with hydrogen and face each other across a gap.", "check_against_measurements": {"summary": "Barriers for holes were compared with 18 photoemission values from three groups, mostly of simple oxides on GaN. A change of insulator within one group's values was 0.63 eV off, against 1.03 eV for predicting no change, but among the metal oxides alone it was hardly better than predicting no change. Barriers for electrons failed the same check (1.6 eV off, no better than no change), and oxynitrides, the interface's own dipole and the other properties are unchecked.", "properties": {"barrier for holes": {"bar": "missed, with an error in a change of 0.63 eV, where 0.5 was allowed and predicting no change gives 1.03", "least_change_taken_as_resolved": "0.65 eV"}}, "failed": {"barrier for electrons": "an error in a change of 1.63 eV, against a bar of 0.50 and 1.60 for predicting no change"}}, "known_limit": "Against 12 measured cases on GaN and SiC, ten of this method's conduction edges were within about 0.8 eV, as often high as low. MgO's was about 3 eV too low, and that of an oxide of Al and Ti 1.5 eV too high. So a change in the barrier for electrons between insulators was no better than predicting none.", "caveats": ["By our own rule, a cell is partly crystallised if its cations' strongest Bragg peak is over half a perfect crystal's. Glassy ones have 0.15 to 0.4 of it, and some lie between.", "The hybrid's gaps of these glasses can miss those of real films by about 2 eV either way. Silica's is 9.9 eV against a measured 8.9 (Afanas'ev and Stesmans, 2000), and MgO's barriers on GaN are 2.3 eV for holes and 0.1 for electrons, against a measured 1.2 and 2.8 (Supardan and colleagues, 2019)."], "quench_ps": 13.8, "partly_crystallised": false, "strongest_bragg_peak_of_the_cations": 0.153, "barriers_ev": {"electrons": null, "holes": null}, "r2scan_gap_at_one_k_point_ev": 0.223, "largest_force_left_ev_angstrom": 0.087, "structure_from_learned_potential": {"lattice_angstrom": [[9.567, 5.524, 0.0], [-9.567, 5.524, 0.0], [0.0, 0.0, 48.328]], "sites_fractional": [["Ga", 0.998, 0.4948, 0.5796], ["Ga", 0.1571, 0.8204, 0.5758], ["Ga", 0.9905, 0.9855, 0.5795], ["Ga", 0.1606, 0.3272, 0.5827], ["Ga", 0.3381, 0.6605, 0.5802], ["Ga", 0.3274, 0.1591, 0.5814], ["Ga", 0.5106, 0.4982, 0.5794], ["Ga", 0.666, 0.8334, 0.579], ["Ga", 0.4976, 0.9879, 0.5801], ["Ga", 0.6606, 0.3187, 0.5858], ["Ga", 0.8171, 0.651, 0.5783], ["Ga", 0.8279, 0.1544, 0.5813], ["N", 0.1687, 0.6596, 0.5671], ["N", 0.3259, 0.9911, 0.5679], ["N", 0.1597, 0.159, 0.569], ["N", 0.3341, 0.489, 0.5686], ["N", 0.4966, 0.8257, 0.5657], ["N", 0.4978, 0.3236, 0.5689], ["N", 0.6637, 0.6677, 0.5651], ["N", 0.8343, 0.9955, 0.5656], ["N", 0.6629, 0.1592, 0.5678], ["N", 0.8267, 0.488, 0.5686], ["N", 0.9901, 0.8182, 0.5656], ["N", 0.9946, 0.3264, 0.5676], ["Ga", 0.1674, 0.665, 0.5262], ["Ga", 0.3337, 0.0001, 0.5268], ["Ga", 0.1658, 0.1663, 0.5276], ["Ga", 0.3333, 0.4979, 0.5274], ["Ga", 0.4998, 0.8328, 0.5262], ["Ga", 0.5006, 0.3316, 0.5276], ["Ga", 0.6661, 0.6676, 0.5255], ["Ga", 0.8335, 0.0001, 0.5261], ["Ga", 0.667, 0.1667, 0.5276], ["Ga", 0.8318, 0.4971, 0.5273], ["Ga", 0.9982, 0.832, 0.5256], ["Ga", 0.9989, 0.3313, 0.5272], ["N", 0.0, 0.5, 0.5136], ["N", 0.1667, 0.8333, 0.5136], ["N", 0.0, 0.0, 0.5136], ["N", 0.1667, 0.3333, 0.5136], ["N", 0.3333, 0.6667, 0.5136], ["N", 0.3333, 0.1667, 0.5136], ["N", 0.5, 0.5, 0.5136], ["N", 0.6667, 0.8333, 0.5136], ["N", 0.5, 0.0, 0.5136], ["N", 0.6667, 0.3333, 0.5136], ["N", 0.8333, 0.6667, 0.5136], ["N", 0.8333, 0.1667, 0.5136], ["Ga", 0.0, 0.5, 0.4731], ["Ga", 0.1667, 0.8333, 0.4731], ["Ga", 0.0, 0.0, 0.4731], ["Ga", 0.1667, 0.3333, 0.4731], ["Ga", 0.3333, 0.6667, 0.4731], ["Ga", 0.3333, 0.1667, 0.4731], ["Ga", 0.5, 0.5, 0.4731], ["Ga", 0.6667, 0.8333, 0.4731], ["Ga", 0.5, 0.0, 0.4731], ["Ga", 0.6667, 0.3333, 0.4731], ["Ga", 0.8333, 0.6667, 0.4731], ["Ga", 0.8333, 0.1667, 0.4731], ["N", 0.1667, 0.6667, 0.4598], ["N", 0.3333, 1.0, 0.4598], ["N", 0.1667, 0.1667, 0.4598], ["N", 0.3333, 0.5, 0.4598], ["N", 0.5, 0.8333, 0.4598], ["N", 0.5, 0.3333, 0.4598], ["N", 0.6667, 0.6667, 0.4598], ["N", 0.8333, 1.0, 0.4598], ["N", 0.6667, 0.1667, 0.4598], ["N", 0.8333, 0.5, 0.4598], ["N", 0.0, 0.8333, 0.4598], ["N", 1.0, 0.3333, 0.4598], ["Ga", 0.1667, 0.6667, 0.4193], ["Ga", 0.3333, 1.0, 0.4193], ["Ga", 0.1667, 0.1667, 0.4193], ["Ga", 0.3333, 0.5, 0.4193], ["Ga", 0.5, 0.8333, 0.4193], ["Ga", 0.5, 0.3333, 0.4193], ["Ga", 0.6667, 0.6667, 0.4193], ["Ga", 0.8333, 1.0, 0.4193], ["Ga", 0.6667, 0.1667, 0.4193], ["Ga", 0.8333, 0.5, 0.4193], ["Ga", 0.0, 0.8333, 0.4193], ["Ga", 1.0, 0.3333, 0.4193], ["N", 0.0, 0.5, 0.4061], ["N", 0.1667, 0.8333, 0.4061], ["N", 0.0, 0.0, 0.4061], ["N", 0.1667, 0.3333, 0.4061], ["N", 0.3333, 0.6667, 0.4061], ["N", 0.3333, 0.1667, 0.4061], ["N", 0.5, 0.5, 0.4061], ["N", 0.6667, 0.8333, 0.4061], ["N", 0.5, 0.0, 0.4061], ["N", 0.6667, 0.3333, 0.4061], ["N", 0.8333, 0.6667, 0.4061], ["N", 0.8333, 0.1667, 0.4061], ["Ga", 0.0, 0.5, 0.3656], ["Ga", 0.1667, 0.8333, 0.3656], ["Ga", 0.0, 0.0, 0.3656], ["Ga", 0.1667, 0.3333, 0.3656], ["Ga", 0.3333, 0.6667, 0.3656], ["Ga", 0.3333, 0.1667, 0.3656], ["Ga", 0.5, 0.5, 0.3656], ["Ga", 0.6667, 0.8333, 0.3656], ["Ga", 0.5, 0.0, 0.3656], ["Ga", 0.6667, 0.3333, 0.3656], ["Ga", 0.8333, 0.6667, 0.3656], ["Ga", 0.8333, 0.1667, 0.3656], ["N", 0.1667, 0.6667, 0.3524], ["N", 0.3333, 1.0, 0.3524], ["N", 0.1667, 0.1667, 0.3524], ["N", 0.3333, 0.5, 0.3524], ["N", 0.5, 0.8333, 0.3524], ["N", 0.5, 0.3333, 0.3524], ["N", 0.6667, 0.6667, 0.3524], ["N", 0.8333, 1.0, 0.3524], ["N", 0.6667, 0.1667, 0.3524], ["N", 0.8333, 0.5, 0.3524], ["N", 0.0, 0.8333, 0.3524], ["N", 1.0, 0.3333, 0.3524], ["H", 0.3333, 1.0, 0.3313], ["H", 0.1667, 0.1667, 0.3313], ["H", 0.3333, 0.5, 0.3313], ["H", 0.5, 0.8333, 0.3313], ["H", 0.6667, 0.6667, 0.3313], ["H", 0.6667, 0.1667, 0.3313], ["H", 0.8333, 0.5, 0.3313], ["H", 0.0, 0.8333, 0.3313], ["H", 1.0, 0.3333, 0.3313], ["Ga", 0.0172, 0.4971, 0.0013], ["Ga", 0.1829, 0.8376, 0.9956], ["Ga", 0.0017, 0.0065, 0.0002], ["Ga", 0.1661, 0.3442, 0.0011], ["Ga", 0.3573, 0.6699, 0.0007], ["Ga", 0.3325, 0.1701, 0.0086], ["Ga", 0.5129, 0.5088, 0.9974], ["Ga", 0.6537, 0.8209, 0.9998], ["Ga", 0.5003, 0.0068, 0.0015], ["Ga", 0.6604, 0.3431, 0.0011], ["Ga", 0.8394, 0.6683, 0.0042], ["Ga", 0.8242, 0.1565, 0.9983], ["N", 0.179, 0.6695, 0.0116], ["N", 0.3305, 0.0014, 0.0141], ["N", 0.166, 0.1736, 0.0135], ["N", 0.3379, 0.4949, 0.0141], ["N", 0.5042, 0.8449, 0.0156], ["N", 0.4954, 0.3351, 0.0165], ["N", 0.6759, 0.6671, 0.0147], ["N", 0.8269, 0.9904, 0.0124], ["N", 0.6676, 0.1771, 0.0129], ["N", 0.8457, 0.5022, 0.0115], ["N", 0.0108, 0.8379, 0.0095], ["N", 0.9909, 0.3213, 0.0137], ["Ga", 0.1693, 0.6679, 0.053], ["Ga", 0.3332, 0.9981, 0.0547], ["Ga", 0.1652, 0.1682, 0.0548], ["Ga", 0.3344, 0.4991, 0.054], ["Ga", 0.5007, 0.8346, 0.0548], ["Ga", 0.5008, 0.3353, 0.0557], ["Ga", 0.6662, 0.6666, 0.0546], ["Ga", 0.831, 0.9983, 0.0532], ["Ga", 0.6672, 0.1679, 0.0534], ["Ga", 0.8349, 0.4992, 0.054], ["Ga", 0.003, 0.8351, 0.0532], ["Ga", 0.998, 0.3307, 0.0542], ["N", 0.0, 0.5, 0.067], ["N", 0.1667, 0.8333, 0.067], ["N", 0.0, 0.0, 0.067], ["N", 0.1667, 0.3333, 0.067], ["N", 0.3333, 0.6667, 0.067], ["N", 0.3333, 0.1667, 0.067], ["N", 0.5, 0.5, 0.067], ["N", 0.6667, 0.8333, 0.067], ["N", 0.5, 0.0, 0.067], ["N", 0.6667, 0.3333, 0.067], ["N", 0.8333, 0.6667, 0.067], ["N", 0.8333, 0.1667, 0.067], ["Ga", 0.0, 0.5, 0.1075], ["Ga", 0.1667, 0.8333, 0.1075], ["Ga", 0.0, 0.0, 0.1075], ["Ga", 0.1667, 0.3333, 0.1075], ["Ga", 0.3333, 0.6667, 0.1075], ["Ga", 0.3333, 0.1667, 0.1075], ["Ga", 0.5, 0.5, 0.1075], ["Ga", 0.6667, 0.8333, 0.1075], ["Ga", 0.5, 0.0, 0.1075], ["Ga", 0.6667, 0.3333, 0.1075], ["Ga", 0.8333, 0.6667, 0.1075], ["Ga", 0.8333, 0.1667, 0.1075], ["N", 0.1667, 0.6667, 0.1207], ["N", 0.3333, 1.0, 0.1207], ["N", 0.1667, 0.1667, 0.1207], ["N", 0.3333, 0.5, 0.1207], ["N", 0.5, 0.8333, 0.1207], ["N", 0.5, 0.3333, 0.1207], ["N", 0.6667, 0.6667, 0.1207], ["N", 0.8333, 1.0, 0.1207], ["N", 0.6667, 0.1667, 0.1207], ["N", 0.8333, 0.5, 0.1207], ["N", 0.0, 0.8333, 0.1207], ["N", 1.0, 0.3333, 0.1207], ["Ga", 0.1667, 0.6667, 0.1612], ["Ga", 0.3333, 1.0, 0.1612], ["Ga", 0.1667, 0.1667, 0.1612], ["Ga", 0.3333, 0.5, 0.1612], ["Ga", 0.5, 0.8333, 0.1612], ["Ga", 0.5, 0.3333, 0.1612], ["Ga", 0.6667, 0.6667, 0.1612], ["Ga", 0.8333, 1.0, 0.1612], ["Ga", 0.6667, 0.1667, 0.1612], ["Ga", 0.8333, 0.5, 0.1612], ["Ga", 0.0, 0.8333, 0.1612], ["Ga", 1.0, 0.3333, 0.1612], ["N", 0.0, 0.5, 0.1745], ["N", 0.1667, 0.8333, 0.1745], ["N", 0.0, 0.0, 0.1745], ["N", 0.1667, 0.3333, 0.1745], ["N", 0.3333, 0.6667, 0.1745], ["N", 0.3333, 0.1667, 0.1745], ["N", 0.5, 0.5, 0.1745], ["N", 0.6667, 0.8333, 0.1745], ["N", 0.5, 0.0, 0.1745], ["N", 0.6667, 0.3333, 0.1745], ["N", 0.8333, 0.6667, 0.1745], ["N", 0.8333, 0.1667, 0.1745], ["Ga", 0.0, 0.5, 0.215], ["Ga", 0.1667, 0.8333, 0.215], ["Ga", 0.0, 0.0, 0.215], ["Ga", 0.1667, 0.3333, 0.215], ["Ga", 0.3333, 0.6667, 0.215], ["Ga", 0.3333, 0.1667, 0.215], ["Ga", 0.5, 0.5, 0.215], ["Ga", 0.6667, 0.8333, 0.215], ["Ga", 0.5, 0.0, 0.215], ["Ga", 0.6667, 0.3333, 0.215], ["Ga", 0.8333, 0.6667, 0.215], ["Ga", 0.8333, 0.1667, 0.215], ["N", 0.1667, 0.6667, 0.2282], ["N", 0.3333, 1.0, 0.2282], ["N", 0.1667, 0.1667, 0.2282], ["N", 0.3333, 0.5, 0.2282], ["N", 0.5, 0.8333, 0.2282], ["N", 0.5, 0.3333, 0.2282], ["N", 0.6667, 0.6667, 0.2282], ["N", 0.8333, 1.0, 0.2282], ["N", 0.6667, 0.1667, 0.2282], ["N", 0.8333, 0.5, 0.2282], ["N", 0.0, 0.8333, 0.2282], ["N", 1.0, 0.3333, 0.2282], ["H", 0.3333, 1.0, 0.2493], ["H", 0.1667, 0.1667, 0.2493], ["H", 0.3333, 0.5, 0.2493], ["H", 0.5, 0.8333, 0.2493], ["H", 0.6667, 0.6667, 0.2493], ["H", 0.6667, 0.1667, 0.2493], ["H", 0.8333, 0.5, 0.2493], ["H", 0.0, 0.8333, 0.2493], ["H", 1.0, 0.3333, 0.2493], ["O", 0.3521, 0.4003, 0.7992], ["N", 0.7681, 0.1829, 0.8415], ["O", 0.9032, 0.221, 0.6974], ["B", 0.7321, 0.976, 0.6293], ["N", 0.0632, 0.9469, 0.8578], ["O", 0.429, 0.7139, 0.8945], ["O", 0.4365, 0.469, 0.6908], ["B", 0.0736, 0.2614, 0.6453], ["B", 0.6729, 0.3132, 0.906], ["B", 0.0527, 0.8774, 0.6281], ["O", 0.5945, 0.6621, 0.8744], ["O", 0.9669, 0.9118, 0.6157], ["O", 0.8722, 0.0086, 0.9263], ["B", 0.7806, 0.075, 0.7755], ["B", 0.1841, 0.0306, 0.8702], ["B", 0.3341, 0.702, 0.8752], ["N", 0.668, 0.5518, 0.7105], ["N", 0.967, 0.4921, 0.9042], ["B", 0.3302, 0.9426, 0.7294], ["B", 0.049, 0.641, 0.6329], ["O", 0.7606, 0.4641, 0.78], ["B", 0.2056, 0.7114, 0.6704], ["B", 0.2929, 0.7208, 0.8261], ["B", 0.5354, 0.9849, 0.9042], ["B", 0.6631, 0.9006, 0.7353], ["B", 0.1973, 0.5746, 0.7584], ["N", 0.9724, 0.403, 0.8578], ["B", 0.7898, 0.5819, 0.7175], ["B", 0.0463, 0.4121, 0.6298], ["O", 0.2411, 0.1549, 0.7134], ["N", 0.6383, 0.2579, 0.6252], ["B", 0.4906, 0.9345, 0.8503], ["N", 0.7463, 0.4299, 0.9265], ["N", 0.1983, 0.8691, 0.7423], ["B", 0.1214, 0.4639, 0.8064], ["O", 0.4496, 0.0042, 0.776], ["N", 0.0787, 0.6001, 0.7563], ["B", 0.4385, 0.2079, 0.8831], ["B", 0.5306, 0.1169, 0.6311], ["B", 0.9108, 0.3012, 0.8359], ["O", 0.337, 0.5289, 0.9415], ["B", 0.3361, 0.4894, 0.7818], ["B", 0.1338, 0.7127, 0.9427], ["B", 0.375, 0.9239, 0.9453], ["O", 0.1248, 0.1974, 0.8056], ["B", 0.8976, 0.5296, 0.9241], ["B", 0.2192, 0.536, 0.9479], ["O", 0.0029, 0.3418, 0.657], ["B", 0.715, 0.3467, 0.648], ["B", 0.4933, 0.1191, 0.7585], ["N", 0.0207, 0.5161, 0.6193], ["B", 0.6299, 0.3545, 0.7879], ["N", 0.7315, 0.5464, 0.8638], ["B", 0.4422, 0.9334, 0.7993], ["O", 0.7342, 0.1394, 0.7931], ["B", 0.1179, 0.5687, 0.9044], ["O", 0.0545, 0.8009, 0.7765], ["O", 0.7221, 0.4738, 0.6522], ["N", 0.6501, 0.0256, 0.9226], ["B", 0.0143, 0.2128, 0.7969], ["N", 0.3714, 0.7905, 0.8513], ["O", 0.0715, 0.6565, 0.6609], ["B", 0.8824, 0.2821, 0.6748], ["B", 0.6699, 0.4374, 0.948], ["N", 0.7415, 0.982, 0.7119], ["B", 0.4477, 0.6657, 0.7468], ["O", 0.3143, 0.155, 0.6195], ["B", 0.6286, 0.4228, 0.8591], ["O", 0.8154, 0.1083, 0.6182], ["B", 0.1107, 0.5245, 0.8544], ["B", 0.9654, 0.0295, 0.7574], ["B", 0.1248, 0.9217, 0.7592], ["O", 0.4025, 0.9273, 0.9166], ["N", 0.1743, 0.5743, 0.8275], ["B", 0.264, 0.267, 0.8081], ["O", 0.7857, 0.7043, 0.9024], ["O", 0.5478, 0.5425, 0.6467], ["O", 0.479, 0.326, 0.7209], ["O", 0.8578, 0.8729, 0.7649], ["N", 0.9816, 0.6635, 0.94], ["N", 0.2337, 0.8372, 0.9573], ["O", 0.374, 0.6485, 0.6167], ["B", 0.744, 0.365, 0.7595], ["O", 0.6653, 0.5319, 0.6081], ["B", 0.4746, 0.6337, 0.9473], ["O", 0.0576, 0.7566, 0.6182], ["O", 0.3232, 0.2015, 0.8226], ["O", 0.4521, 0.5789, 0.7667], ["N", 0.3136, 0.649, 0.7398], ["O", 0.53, 0.2469, 0.9061], ["N", 0.4128, 0.0573, 0.6526], ["B", 0.8689, 0.85, 0.7905], ["N", 0.5757, 0.6724, 0.9249], ["O", 0.7952, 0.7216, 0.9499], ["O", 0.6801, 0.8515, 0.6159], ["B", 0.5268, 0.4487, 0.7067], ["N", 0.6117, 0.4392, 0.9711], ["O", 0.3306, 0.7964, 0.8018], ["O", 0.3906, 0.8745, 0.717], ["N", 0.1901, 0.5934, 0.8789], ["N", 0.2993, 0.1085, 0.8835], ["O", 0.4019, 0.6238, 0.6646], ["O", 0.9141, 0.614, 0.7266], ["N", 0.5661, 0.0223, 0.8741], ["B", 0.9752, 0.8985, 0.8375], ["N", 0.2075, 0.4936, 0.7807], ["B", 0.3072, 0.7308, 0.7167], ["B", 0.5317, 0.6819, 0.8969], ["N", 0.4952, 0.985, 0.6184], ["B", 0.7067, 0.6405, 0.8788], ["B", 0.9343, 0.7657, 0.9409], ["B", 0.886, 0.1062, 0.7119], ["B", 0.6271, 0.0542, 0.951], ["B", 0.4648, 0.5456, 0.6671], ["N", 0.3253, 0.7841, 0.6519], ["B", 0.645, 0.5152, 0.6361], ["B", 0.6935, 0.1585, 0.8679], ["N", 0.1476, 0.967, 0.65], ["B", 0.9506, 0.5286, 0.7416], ["N", 0.7523, 0.2788, 0.8871], ["N", 0.1181, 0.3423, 0.6206], ["O", 0.7777, 0.307, 0.6691], ["B", 0.1243, 0.1038, 0.7295], ["O", 0.5654, 0.7624, 0.7335], ["B", 0.3013, 0.067, 0.6403], ["O", 0.1395, 0.4616, 0.9706], ["N", 0.4946, 0.0092, 0.9629], ["N", 0.5066, 0.6821, 0.975], ["B", 0.8954, 0.3905, 0.8825], ["B", 0.3744, 0.6865, 0.6426], ["N", 0.9876, 0.0907, 0.7277], ["N", 0.51, 0.2925, 0.8579], ["N", 0.9248, 0.114, 0.777], ["N", 0.0015, 0.3256, 0.8118], ["N", 0.0767, 0.1593, 0.6605], ["B", 0.3991, 0.9239, 0.6414], ["O", 0.8515, 0.3869, 0.7427], ["O", 0.6809, 0.967, 0.7603], ["B", 0.7836, 0.0545, 0.935], ["N", 0.6037, 0.2558, 0.7661], ["B", 0.3764, 0.1916, 0.7217], ["O", 0.5669, 0.3493, 0.8117], ["B", 0.1054, 0.0626, 0.6556], ["B", 0.6793, 0.1042, 0.8187], ["B", 0.114, 0.7456, 0.7584], ["O", 0.015, 0.9043, 0.9368], ["B", 0.7062, 0.959, 0.684], ["N", 0.7699, 0.1126, 0.9614], ["B", 0.7161, 0.7026, 0.9261], ["N", 0.7042, 0.9677, 0.6584], ["N", 0.8809, 0.849, 0.8173], ["B", 0.9723, 0.002, 0.9425], ["N", 0.5363, 0.9938, 0.8228], ["N", 0.4122, 0.0931, 0.7338], ["B", 0.4601, 0.2728, 0.8296], ["N", 0.1812, 0.6215, 0.9314], ["O", 0.2104, 0.6681, 0.6968], ["O", 0.0254, 0.0821, 0.9652], ["N", 0.1095, 0.0394, 0.757]]}, "structure_after_r2scan": {"lattice_angstrom": [[9.567, 5.524, 0.0], [-9.567, 5.524, 0.0], [0.0, 0.0, 48.328]], "sites_fractional": [["Ga", 0.0011, 0.5008, 0.5794], ["Ga", 0.1586, 0.8247, 0.5771], ["Ga", 0.9929, 0.9902, 0.5798], ["Ga", 0.1622, 0.3324, 0.5831], ["Ga", 0.3394, 0.6665, 0.5797], ["Ga", 0.3312, 0.1658, 0.5813], ["Ga", 0.5125, 0.5033, 0.5795], ["Ga", 0.6679, 0.8379, 0.5794], ["Ga", 0.5009, 0.9944, 0.5803], ["Ga", 0.6655, 0.326, 0.5851], ["Ga", 0.8174, 0.6554, 0.5781], ["Ga", 0.8307, 0.1591, 0.5812], ["N", 0.1708, 0.6652, 0.5665], ["N", 0.3275, 0.9957, 0.5681], ["N", 0.162, 0.164, 0.569], ["N", 0.3359, 0.4941, 0.5687], ["N", 0.4998, 0.8317, 0.5656], ["N", 0.5009, 0.3294, 0.5683], ["N", 0.6645, 0.6727, 0.5647], ["N", 0.8367, 0.9992, 0.5655], ["N", 0.6662, 0.1645, 0.5674], ["N", 0.8297, 0.4938, 0.5681], ["N", 0.9911, 0.8218, 0.5658], ["N", 0.9968, 0.3315, 0.5675], ["Ga", 0.1676, 0.6662, 0.5263], ["Ga", 0.3336, 0.0003, 0.5272], ["Ga", 0.1659, 0.167, 0.5279], ["Ga", 0.3335, 0.4984, 0.5277], ["Ga", 0.5004, 0.8337, 0.5264], ["Ga", 0.501, 0.3325, 0.5277], ["Ga", 0.6662, 0.6682, 0.5255], ["Ga", 0.8338, 0.0003, 0.5263], ["Ga", 0.6673, 0.1672, 0.5276], ["Ga", 0.832, 0.4978, 0.5273], ["Ga", 0.9982, 0.8322, 0.526], ["Ga", 0.9991, 0.332, 0.5274], ["N", 0.0, 0.5, 0.5136], ["N", 0.1667, 0.8333, 0.5136], ["N", 0.0, 0.0, 0.5136], ["N", 0.1667, 0.3333, 0.5136], ["N", 0.3333, 0.6667, 0.5136], ["N", 0.3333, 0.1667, 0.5136], ["N", 0.5, 0.5, 0.5136], ["N", 0.6667, 0.8333, 0.5136], ["N", 0.5, 0.0, 0.5136], ["N", 0.6667, 0.3333, 0.5136], ["N", 0.8333, 0.6667, 0.5136], ["N", 0.8333, 0.1667, 0.5136], ["Ga", 0.0, 0.5, 0.4731], ["Ga", 0.1667, 0.8333, 0.4731], ["Ga", 0.0, 0.0, 0.4731], ["Ga", 0.1667, 0.3333, 0.4731], ["Ga", 0.3333, 0.6667, 0.4731], ["Ga", 0.3333, 0.1667, 0.4731], ["Ga", 0.5, 0.5, 0.4731], ["Ga", 0.6667, 0.8333, 0.4731], ["Ga", 0.5, 0.0, 0.4731], ["Ga", 0.6667, 0.3333, 0.4731], ["Ga", 0.8333, 0.6667, 0.4731], ["Ga", 0.8333, 0.1667, 0.4731], ["N", 0.1667, 0.6667, 0.4598], ["N", 0.3333, 1.0, 0.4598], ["N", 0.1667, 0.1667, 0.4598], ["N", 0.3333, 0.5, 0.4598], ["N", 0.5, 0.8333, 0.4598], ["N", 0.5, 0.3333, 0.4598], ["N", 0.6667, 0.6667, 0.4598], ["N", 0.8333, 1.0, 0.4598], ["N", 0.6667, 0.1667, 0.4598], ["N", 0.8333, 0.5, 0.4598], ["N", 0.0, 0.8333, 0.4598], ["N", 1.0, 0.3333, 0.4598], ["Ga", 0.1667, 0.6667, 0.4193], ["Ga", 0.3333, 1.0, 0.4193], ["Ga", 0.1667, 0.1667, 0.4193], ["Ga", 0.3333, 0.5, 0.4193], ["Ga", 0.5, 0.8333, 0.4193], ["Ga", 0.5, 0.3333, 0.4193], ["Ga", 0.6667, 0.6667, 0.4193], ["Ga", 0.8333, 1.0, 0.4193], ["Ga", 0.6667, 0.1667, 0.4193], ["Ga", 0.8333, 0.5, 0.4193], ["Ga", 0.0, 0.8333, 0.4193], ["Ga", 1.0, 0.3333, 0.4193], ["N", 0.0, 0.5, 0.4061], ["N", 0.1667, 0.8333, 0.4061], ["N", 0.0, 0.0, 0.4061], ["N", 0.1667, 0.3333, 0.4061], ["N", 0.3333, 0.6667, 0.4061], ["N", 0.3333, 0.1667, 0.4061], ["N", 0.5, 0.5, 0.4061], ["N", 0.6667, 0.8333, 0.4061], ["N", 0.5, 0.0, 0.4061], ["N", 0.6667, 0.3333, 0.4061], ["N", 0.8333, 0.6667, 0.4061], ["N", 0.8333, 0.1667, 0.4061], ["Ga", 0.0, 0.5, 0.3656], ["Ga", 0.1667, 0.8333, 0.3656], ["Ga", 0.0, 0.0, 0.3656], ["Ga", 0.1667, 0.3333, 0.3656], ["Ga", 0.3333, 0.6667, 0.3656], ["Ga", 0.3333, 0.1667, 0.3656], ["Ga", 0.5, 0.5, 0.3656], ["Ga", 0.6667, 0.8333, 0.3656], ["Ga", 0.5, 0.0, 0.3656], ["Ga", 0.6667, 0.3333, 0.3656], ["Ga", 0.8333, 0.6667, 0.3656], ["Ga", 0.8333, 0.1667, 0.3656], ["N", 0.1667, 0.6667, 0.3524], ["N", 0.3333, 1.0, 0.3524], ["N", 0.1667, 0.1667, 0.3524], ["N", 0.3333, 0.5, 0.3524], ["N", 0.5, 0.8333, 0.3524], ["N", 0.5, 0.3333, 0.3524], ["N", 0.6667, 0.6667, 0.3524], ["N", 0.8333, 1.0, 0.3524], ["N", 0.6667, 0.1667, 0.3524], ["N", 0.8333, 0.5, 0.3524], ["N", 0.0, 0.8333, 0.3524], ["N", 1.0, 0.3333, 0.3524], ["H", 0.3333, 1.0, 0.3313], ["H", 0.1667, 0.1667, 0.3313], ["H", 0.3333, 0.5, 0.3313], ["H", 0.5, 0.8333, 0.3313], ["H", 0.6667, 0.6667, 0.3313], ["H", 0.6667, 0.1667, 0.3313], ["H", 0.8333, 0.5, 0.3313], ["H", 0.0, 0.8333, 0.3313], ["H", 1.0, 0.3333, 0.3313], ["Ga", 0.0194, 0.5015, 0.0002], ["Ga", 0.1828, 0.8426, 0.9959], ["Ga", 0.001, 0.0105, 0.9997], ["Ga", 0.1657, 0.3458, 0.0005], ["Ga", 0.3564, 0.6729, 0.0002], ["Ga", 0.3331, 0.1721, 0.0082], ["Ga", 0.5125, 0.5131, 0.9975], ["Ga", 0.6528, 0.8239, 0.9991], ["Ga", 0.5013, 0.0104, 0.0014], ["Ga", 0.6603, 0.3462, 0.0009], ["Ga", 0.8371, 0.6707, 0.0022], ["Ga", 0.8252, 0.1614, 0.9979], ["N", 0.1794, 0.6737, 0.0118], ["N", 0.3313, 0.0043, 0.0145], ["N", 0.1667, 0.1759, 0.0135], ["N", 0.3373, 0.4973, 0.014], ["N", 0.5041, 0.8477, 0.0156], ["N", 0.4949, 0.337, 0.0165], ["N", 0.6755, 0.6705, 0.0146], ["N", 0.8264, 0.9938, 0.0123], ["N", 0.6683, 0.1807, 0.0132], ["N", 0.8466, 0.5059, 0.0111], ["N", 0.009, 0.8407, 0.0095], ["N", 0.9927, 0.3257, 0.0135], ["Ga", 0.1694, 0.6683, 0.0528], ["Ga", 0.3333, 0.9984, 0.0546], ["Ga", 0.1653, 0.1685, 0.0545], ["Ga", 0.3344, 0.4992, 0.0537], ["Ga", 0.5007, 0.8349, 0.0546], ["Ga", 0.5006, 0.3353, 0.0556], ["Ga", 0.6667, 0.6671, 0.0543], ["Ga", 0.8305, 0.9983, 0.0528], ["Ga", 0.6672, 0.1684, 0.0532], ["Ga", 0.8355, 0.5002, 0.0534], ["Ga", 0.0024, 0.8351, 0.0526], ["Ga", 0.998, 0.3313, 0.0538], ["N", 0.0, 0.5, 0.067], ["N", 0.1667, 0.8333, 0.067], ["N", 0.0, 0.0, 0.067], ["N", 0.1667, 0.3333, 0.067], ["N", 0.3333, 0.6667, 0.067], ["N", 0.3333, 0.1667, 0.067], ["N", 0.5, 0.5, 0.067], ["N", 0.6667, 0.8333, 0.067], ["N", 0.5, 0.0, 0.067], ["N", 0.6667, 0.3333, 0.067], ["N", 0.8333, 0.6667, 0.067], ["N", 0.8333, 0.1667, 0.067], ["Ga", 0.0, 0.5, 0.1075], ["Ga", 0.1667, 0.8333, 0.1075], ["Ga", 0.0, 0.0, 0.1075], ["Ga", 0.1667, 0.3333, 0.1075], ["Ga", 0.3333, 0.6667, 0.1075], ["Ga", 0.3333, 0.1667, 0.1075], ["Ga", 0.5, 0.5, 0.1075], ["Ga", 0.6667, 0.8333, 0.1075], ["Ga", 0.5, 0.0, 0.1075], ["Ga", 0.6667, 0.3333, 0.1075], ["Ga", 0.8333, 0.6667, 0.1075], ["Ga", 0.8333, 0.1667, 0.1075], ["N", 0.1667, 0.6667, 0.1207], ["N", 0.3333, 1.0, 0.1207], ["N", 0.1667, 0.1667, 0.1207], ["N", 0.3333, 0.5, 0.1207], ["N", 0.5, 0.8333, 0.1207], ["N", 0.5, 0.3333, 0.1207], ["N", 0.6667, 0.6667, 0.1207], ["N", 0.8333, 1.0, 0.1207], ["N", 0.6667, 0.1667, 0.1207], ["N", 0.8333, 0.5, 0.1207], ["N", 0.0, 0.8333, 0.1207], ["N", 1.0, 0.3333, 0.1207], ["Ga", 0.1667, 0.6667, 0.1612], ["Ga", 0.3333, 1.0, 0.1612], ["Ga", 0.1667, 0.1667, 0.1612], ["Ga", 0.3333, 0.5, 0.1612], ["Ga", 0.5, 0.8333, 0.1612], ["Ga", 0.5, 0.3333, 0.1612], ["Ga", 0.6667, 0.6667, 0.1612], ["Ga", 0.8333, 1.0, 0.1612], ["Ga", 0.6667, 0.1667, 0.1612], ["Ga", 0.8333, 0.5, 0.1612], ["Ga", 0.0, 0.8333, 0.1612], ["Ga", 1.0, 0.3333, 0.1612], ["N", 0.0, 0.5, 0.1745], ["N", 0.1667, 0.8333, 0.1745], ["N", 0.0, 0.0, 0.1745], ["N", 0.1667, 0.3333, 0.1745], ["N", 0.3333, 0.6667, 0.1745], ["N", 0.3333, 0.1667, 0.1745], ["N", 0.5, 0.5, 0.1745], ["N", 0.6667, 0.8333, 0.1745], ["N", 0.5, 0.0, 0.1745], ["N", 0.6667, 0.3333, 0.1745], ["N", 0.8333, 0.6667, 0.1745], ["N", 0.8333, 0.1667, 0.1745], ["Ga", 0.0, 0.5, 0.215], ["Ga", 0.1667, 0.8333, 0.215], ["Ga", 0.0, 0.0, 0.215], ["Ga", 0.1667, 0.3333, 0.215], ["Ga", 0.3333, 0.6667, 0.215], ["Ga", 0.3333, 0.1667, 0.215], ["Ga", 0.5, 0.5, 0.215], ["Ga", 0.6667, 0.8333, 0.215], ["Ga", 0.5, 0.0, 0.215], ["Ga", 0.6667, 0.3333, 0.215], ["Ga", 0.8333, 0.6667, 0.215], ["Ga", 0.8333, 0.1667, 0.215], ["N", 0.1667, 0.6667, 0.2282], ["N", 0.3333, 1.0, 0.2282], ["N", 0.1667, 0.1667, 0.2282], ["N", 0.3333, 0.5, 0.2282], ["N", 0.5, 0.8333, 0.2282], ["N", 0.5, 0.3333, 0.2282], ["N", 0.6667, 0.6667, 0.2282], ["N", 0.8333, 1.0, 0.2282], ["N", 0.6667, 0.1667, 0.2282], ["N", 0.8333, 0.5, 0.2282], ["N", 0.0, 0.8333, 0.2282], ["N", 1.0, 0.3333, 0.2282], ["H", 0.3333, 1.0, 0.2493], ["H", 0.1667, 0.1667, 0.2493], ["H", 0.3333, 0.5, 0.2493], ["H", 0.5, 0.8333, 0.2493], ["H", 0.6667, 0.6667, 0.2493], ["H", 0.6667, 0.1667, 0.2493], ["H", 0.8333, 0.5, 0.2493], ["H", 0.0, 0.8333, 0.2493], ["H", 1.0, 0.3333, 0.2493], ["O", 0.3276, 0.4282, 0.798], ["N", 0.7592, 0.2121, 0.8419], ["O", 0.9044, 0.2492, 0.6979], ["B", 0.7391, 0.9851, 0.6295], ["N", 0.0627, 0.9623, 0.8593], ["O", 0.4316, 0.7311, 0.8938], ["O", 0.4325, 0.471, 0.6872], ["B", 0.0753, 0.2742, 0.6456], ["B", 0.6714, 0.3314, 0.907], ["B", 0.0743, 0.8995, 0.6286], ["O", 0.6068, 0.691, 0.8744], ["O", 0.9841, 0.9265, 0.6159], ["O", 0.8763, 0.0281, 0.9258], ["B", 0.7661, 0.1114, 0.776], ["B", 0.1829, 0.0477, 0.8718], ["B", 0.3338, 0.7237, 0.8755], ["N", 0.6581, 0.6045, 0.7101], ["N", 0.9681, 0.5102, 0.9057], ["B", 0.3261, 0.9969, 0.733], ["B", 0.0672, 0.66, 0.6322], ["O", 0.7361, 0.5216, 0.7832], ["B", 0.2181, 0.7448, 0.671], ["B", 0.2803, 0.7537, 0.8275], ["B", 0.5353, 0.0026, 0.9044], ["B", 0.6538, 0.9351, 0.7356], ["B", 0.185, 0.6228, 0.76], ["N", 0.9663, 0.4305, 0.8586], ["B", 0.7754, 0.6336, 0.7203], ["B", 0.0528, 0.4268, 0.6297], ["O", 0.2396, 0.2113, 0.7184], ["N", 0.6539, 0.278, 0.6242], ["B", 0.4851, 0.96, 0.8513], ["N", 0.7471, 0.4516, 0.9268], ["N", 0.1905, 0.9209, 0.7443], ["B", 0.1048, 0.5014, 0.8065], ["O", 0.4309, 0.0472, 0.7796], ["N", 0.0675, 0.6499, 0.7577], ["B", 0.4343, 0.2272, 0.8849], ["B", 0.5482, 0.1374, 0.6305], ["B", 0.8996, 0.3338, 0.8362], ["O", 0.3358, 0.5399, 0.9403], ["B", 0.3153, 0.5224, 0.7816], ["B", 0.1335, 0.7268, 0.9435], ["B", 0.3759, 0.9373, 0.9455], ["O", 0.103, 0.2329, 0.8094], ["B", 0.8988, 0.5485, 0.9251], ["B", 0.2208, 0.5498, 0.9476], ["O", 0.0062, 0.3569, 0.6567], ["B", 0.7201, 0.3689, 0.6476], ["B", 0.4824, 0.1682, 0.7635], ["N", 0.0297, 0.5323, 0.6186], ["B", 0.6097, 0.4097, 0.7924], ["N", 0.7338, 0.5629, 0.8662], ["B", 0.4258, 0.9708, 0.8018], ["O", 0.7149, 0.1729, 0.7933], ["B", 0.1189, 0.5862, 0.905], ["O", 0.0516, 0.8502, 0.7796], ["O", 0.7131, 0.4884, 0.6524], ["N", 0.6498, 0.0371, 0.9227], ["B", 0.9961, 0.2484, 0.7983], ["N", 0.3663, 0.8161, 0.8523], ["O", 0.0852, 0.6744, 0.6601], ["B", 0.8875, 0.3068, 0.6748], ["B", 0.6703, 0.454, 0.9483], ["N", 0.737, 0.009, 0.7119], ["B", 0.4349, 0.7072, 0.7485], ["O", 0.3279, 0.1756, 0.6192], ["B", 0.6257, 0.4424, 0.8614], ["O", 0.826, 0.1156, 0.6176], ["B", 0.1039, 0.5524, 0.8551], ["B", 0.9566, 0.067, 0.7604], ["B", 0.1227, 0.9733, 0.7629], ["O", 0.4022, 0.9423, 0.9171], ["N", 0.1611, 0.6083, 0.8283], ["B", 0.2423, 0.3039, 0.8107], ["O", 0.7925, 0.7283, 0.9037], ["O", 0.537, 0.554, 0.6428], ["O", 0.4771, 0.3834, 0.7275], ["O", 0.8515, 0.9099, 0.7673], ["N", 0.9827, 0.6817, 0.9409], ["N", 0.2349, 0.8511, 0.9579], ["O", 0.3729, 0.6668, 0.6161], ["B", 0.7246, 0.4171, 0.7645], ["O", 0.6673, 0.5409, 0.6073], ["B", 0.4734, 0.6424, 0.9464], ["O", 0.0895, 0.7832, 0.6176], ["O", 0.3047, 0.2488, 0.8275], ["O", 0.433, 0.611, 0.7668], ["N", 0.3056, 0.7032, 0.7429], ["O", 0.5292, 0.2664, 0.9077], ["N", 0.4316, 0.0822, 0.6518], ["B", 0.8655, 0.8837, 0.7927], ["N", 0.5763, 0.6863, 0.9246], ["O", 0.7963, 0.7398, 0.9512], ["O", 0.6876, 0.8594, 0.6161], ["B", 0.5224, 0.488, 0.7082], ["N", 0.6131, 0.4489, 0.9721], ["O", 0.3131, 0.8343, 0.804], ["O", 0.388, 0.9313, 0.7202], ["N", 0.1895, 0.6143, 0.8795], ["N", 0.2971, 0.124, 0.8859], ["O", 0.3945, 0.6322, 0.6636], ["O", 0.898, 0.6638, 0.7301], ["N", 0.5651, 0.0447, 0.8751], ["B", 0.9731, 0.9232, 0.8389], ["N", 0.1901, 0.5324, 0.7809], ["B", 0.3071, 0.7881, 0.7198], ["B", 0.5363, 0.7025, 0.8964], ["N", 0.5122, 0.0036, 0.6183], ["B", 0.7146, 0.6632, 0.8797], ["B", 0.9355, 0.7836, 0.9415], ["B", 0.8805, 0.1339, 0.7132], ["B", 0.6279, 0.0663, 0.951], ["B", 0.4578, 0.5537, 0.6647], ["N", 0.3367, 0.8079, 0.6518], ["B", 0.6397, 0.5279, 0.6353], ["B", 0.6909, 0.1816, 0.8688], ["N", 0.1657, 0.9908, 0.6505], ["B", 0.9332, 0.5776, 0.7455], ["N", 0.7515, 0.2979, 0.8887], ["N", 0.1212, 0.3534, 0.6205], ["O", 0.7865, 0.3358, 0.6684], ["B", 0.1204, 0.1513, 0.7339], ["O", 0.5533, 0.798, 0.7345], ["B", 0.3185, 0.0914, 0.6407], ["O", 0.1424, 0.4731, 0.9707], ["N", 0.4957, 0.0225, 0.9631], ["N", 0.5048, 0.6875, 0.9744], ["B", 0.8935, 0.4111, 0.8839], ["B", 0.3752, 0.7036, 0.6423], ["N", 0.9791, 0.1231, 0.7302], ["N", 0.5014, 0.3165, 0.8602], ["N", 0.9094, 0.1495, 0.7785], ["N", 0.9836, 0.3642, 0.8113], ["N", 0.0802, 0.173, 0.6607], ["B", 0.4162, 0.9461, 0.6416], ["O", 0.8313, 0.4376, 0.7477], ["O", 0.67, 0.0082, 0.7595], ["B", 0.7844, 0.0701, 0.9345], ["N", 0.5888, 0.3042, 0.7725], ["B", 0.3734, 0.2479, 0.7274], ["O", 0.5443, 0.4078, 0.8158], ["B", 0.1172, 0.0817, 0.6564], ["B", 0.6672, 0.1363, 0.8193], ["B", 0.1062, 0.7959, 0.7601], ["O", 0.0156, 0.9216, 0.9368], ["B", 0.7072, 0.9777, 0.6842], ["N", 0.7713, 0.1267, 0.9612], ["B", 0.7183, 0.7211, 0.9269], ["N", 0.7102, 0.9819, 0.6582], ["N", 0.8743, 0.8794, 0.8197], ["B", 0.9728, 0.0188, 0.9424], ["N", 0.5253, 0.0251, 0.8244], ["N", 0.4084, 0.1468, 0.738], ["B", 0.4423, 0.3168, 0.8333], ["N", 0.1815, 0.6362, 0.9324], ["O", 0.2206, 0.7236, 0.6984], ["O", 0.0229, 0.0951, 0.9657], ["N", 0.1063, 0.09, 0.7616]]}, "definitions": "The barrier for holes is the channel's valence edge less the insulator's, and that for electrons is the insulator's conduction edge less the channel's. By our own rule, the glass's valence edge passes over one filled level for every 20 anions, which in oxides usually puts it 0.2 to 0.7 eV under the highest, and with nitrogen can put it further. Its conduction edge passes over up to as many empty levels that are spread over fewer than ten atoms.", "notes_on_the_results": {"why_null": "Most of this design's stacks have no gap, so charge can cross their interfaces and pin the line-up. The mean barriers are left null, as are those of each stack with no gap."}, "run_times": ["r²SCAN and HSE06 on the channel's crystal (4 atoms): 11 s on 16 vCPUs (Intel Xeon).", "melt, quench and vibrations of the glass with PET-MAD, 6 runs (143 atoms): 3,389 to 4,560 s each on 4 vCPUs (AMD EPYC).", "r²SCAN relaxation of the glass in the DFT code, 6 runs (143 atoms): 222 to 706 s each on 16 vCPUs (AMD EPYC).", "levels of the glass in the DFT code, once with HSE06 and twice with dielectric-dependent PBE0, 6 runs (143 atoms): 237 to 457 s each on 16 vCPUs (AMD EPYC, Intel Xeon).", "melt and quench of the insulator on the channel with PET-MAD, 10 runs (327 atoms): 927 to 4,980 s each on 16 vCPUs (AMD EPYC, Intel Xeon).", "r²SCAN relaxation of the stack in the DFT code, 10 runs (417 atoms): 541 to 2,283 s each on 16 vCPUs (AMD EPYC, Intel Xeon)."]}